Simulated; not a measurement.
{"material": "HfZn₂ on H-terminated diamond(001)", "family": "contacts to diamond", "design": {"semiconductor": "diamond", "face": "(001)", "contact": "HfZn2", "termination": "H"}, "name": "HfZn₂ on H-terminated diamond(001)", "semiconductor": "diamond", "semiconductor_face": "(001)", "contact": "HfZn2", "contact_structure": "relaxed from COD 7221109", "contact_space_group": "Fd-3m", "spin": "none, so any magnetic order is left out", "terminating_element": "H", "segregated_element": null, "method": "Periodic cells of alternating semiconductor and contact, each with two interfaces and its own orientation of the contact, which takes the strain. The learned potential PET-MAD chose each cell's endings and arrangement. Our DFT code then relaxed all but the semiconductor's middle in r²SCAN (PAW, 480 eV). A barrier joins r²SCAN's Fermi level to the bulk's HSE06 band edges through the electrostatic potential in that middle, with spin–orbit coupling in the valence edge. It and the interface energy are means of the cell's two interfaces. The interface energy is against the bulk semiconductor and the strained contact, whose strain energy is the learned potential's, at the chemical potentials given, which are in the middle of any range that is left free, and against the pure element for any added atoms. That with no reservoir has each cell at the potentials that favour it least, of those that the two crystals allow. A relaxation has settled once its forces are under 0.12 eV/Å and the next step promises under 0.03 eV, or once they are under 0.35 eV/Å and two steps have gained under 0.03 eV.", "check_against_measurements": {"summary": "This method failed its comparison with measurements on such contacts. Against published hole barriers of 38 contacts on bare or terminated diamond, it was 0.62 eV off (root mean square), and 0.31 eV too high on average. The difference between two contacts or terminations was 0.66 eV off, which ties with the 0.67 eV of predicting none. Compounds and interface energies are unchecked. That comparison came before terminated faces were made to keep their order, and a rerun of most of those cases was no better. The calculated gap is 5.30 eV, against a measured 5.47 (as quoted by Baumann and Nemanich, Journal of Applied Physics 83, 2072, 1998). So these values are this method's, and aren't known to be a real contact's.", "properties": {}}, "notes": ["every interface is clean and at 0 K; the search lets the outer 3 to 4 Å of each crystal mix, which for a reactive metal can take up most or all of the contact, as that may be only 11 Å thick", "the search is short and can miss the lowest arrangement, and the barriers have no image lowering or band bending", "the k-mesh is shifted to leave out the zone's centre, so states at a band's very edge aren't sampled; a negative barrier means that the Fermi level lies in the band, and its size is rough", "VASP supplied the band edges' small steps from the k-mesh to the true extrema, and the spin–orbit shift", "each face has one terminating atom for each of its outer atoms, and the search favoured arrangements that keep that layer on it under the contact"], "caution": "Some of these results are doubtful; see the notes after them.", "electron_barrier_eV": 4.89, "hole_barrier_eV": 0.41, "hse06_band_gap_eV": 5.3, "interface_energy_J_per_m2": 1.8, "interface_energy_with_no_reservoir_J_per_m2": 1.9, "values_are": "means over the cells", "cells_without_a_result": 0, "barrier_standard_error_eV": 0.1, "barrier_standard_error_is": "from the 0.14 eV by which such a contact's cells usually scatter", "chemical_potentials_against_the_elements_eV": {"C": 0.0, "Hf": -0.38, "Zn": -0.19}, "cells": [{"contact_face": "(110)", "contact_strains_percent": [3.7, -2.2], "area_angstrom2": 38.0, "formula": "C132H12Hf10Zn22", "electron_barrier_eV": 4.89, "hole_barrier_eV": 0.41, "interface_energy_J_per_m2": 1.75, "k_mesh": [6, 4, 1], "largest_force_eV_per_angstrom": 0.226, "relaxation_settled": true, "thickest_mixed_layer_angstrom": 0.0, "contact_atoms": 32, "contact_atoms_over_3.6_angstrom_from_the_semiconductors": 32, "structure_from_the_learned_potential": {"lattice_angstrom": [[5.035, 0.0, 0.0], [0.0, 7.553, 0.0], [2.543, -1.671, 38.838]], "species": ["Zn", "Zn", "Hf", "Hf", "Zn", "Zn", "Zn", "Zn", "H", "H", "H", "H", "H", "H", "C", "C", "C", "C", "C", "C", "C", "C", "C", "C", "C", "C", "C", "C", "C", "C", "C", "C", "C", "C", "C", "C", "C", "C", "C", "C", "C", "C", "C", "C", "C", "C", "C", "C", "C", "C", "C", "C", "C", "C", "C", "C", "C", "C", "C", "C", "C", "C", "C", "C", "C", "C", "C", "C", "C", "C", "C", "C", "C", "C", "C", "C", "C", "C", "C", "C", "C", "C", "C", "C", "C", "C", "C", "C", "C", "C", "C", "C", "C", "C", "C", "C", "C", "C", "C", "C", "C", "C", "C", "C", "C", "C", "C", "C", "C", "C", "C", "C", "C", "C", "C", "C", "C", "C", "C", "C", "C", "C", "C", "C", "C", "C", "C", "C", "C", "C", "C", "C", "C", "C", "C", "C", "C", "C", "C", "C", "C", "C", "C", "C", "C", "C", "H", "H", "H", "H", "H", "H", "Zn", "Zn", "Zn", "Zn", "Hf", "Hf", "Zn", "Zn", "Zn", "Zn", "Hf", "Hf", "Zn", "Zn", "Zn", "Zn", "Hf", "Hf", "Zn", "Zn", "Zn", "Zn", "Hf", "Hf"], "cartesian_positions_angstrom": [[2.486, 4.762, -15.136], [-0.036, 1.106, -15.121], [-0.034, 5.768, -13.819], [2.48, 0.116, -13.815], [3.738, 2.926, -13.691], [1.219, 2.934, -13.691], [2.485, 5.08, -12.664], [-0.038, 0.78, -12.623], [3.802, 6.3, -9.834], [1.244, 3.784, -9.832], [1.238, 1.264, -9.836], [3.792, 1.262, -9.835], [1.244, 6.296, -9.83], [3.795, 3.778, -9.831], [0.812, 3.778, -8.83], [4.231, 6.294, -8.83], [0.81, 1.259, -8.831], [4.229, 1.259, -8.833], [0.812, 6.295, -8.828], [4.23, 3.778, -8.829], [3.872, 0.001, -8.019], [1.165, 5.036, -8.018], [1.167, 0.001, -8.019], [1.165, 2.519, -8.019], [3.873, 5.037, -8.017], [3.874, 2.517, -8.018], [2.518, 2.516, -7.209], [2.519, 0.0, -7.207], [2.519, 5.035, -7.206], [5.039, 0.001, -7.03], [0.003, 2.519, -7.029], [5.036, 5.038, -7.027], [2.517, 6.294, -6.283], [2.52, 1.258, -6.283], [2.518, 3.775, -6.283], [5.036, 1.26, -6.178], [5.038, 6.296, -6.176], [5.036, 3.778, -6.178], [1.275, 6.295, -5.339], [3.763, 1.259, -5.339], [3.763, 6.294, -5.341], [1.274, 3.776, -5.34], [1.275, 1.259, -5.34], [3.762, 3.777, -5.34], [1.272, 2.518, -4.45], [1.272, 5.036, -4.45], [3.763, -0.0, -4.451], [3.764, 2.518, -4.45], [1.273, 7.552, -4.45], [3.764, 5.035, -4.45], [2.518, 0.0, -3.561], [2.518, 2.518, -3.561], [2.518, 5.036, -3.561], [0.0, 0.0, -3.561], [0.0, 2.518, -3.561], [0.0, 5.036, -3.561], [2.518, 1.259, -2.67], [2.518, 3.777, -2.67], [2.518, 6.294, -2.67], [0.0, 1.259, -2.67], [0.0, 3.777, -2.67], [5.036, 6.294, -2.67], [3.777, 6.294, -1.78], [3.777, 1.259, -1.78], [3.777, 3.777, -1.78], [1.259, 6.294, -1.78], [1.259, 1.259, -1.78], [1.259, 3.777, -1.78], [3.777, 7.553, -0.89], [3.777, 2.518, -0.89], [3.777, 5.036, -0.89], [1.259, 7.553, -0.89], [1.259, 2.518, -0.89], [1.259, 5.036, -0.89], [0.0, 5.036, 0.0], [0.0, 0.0, 0.0], [0.0, 2.518, 0.0], [2.518, 5.036, 0.0], [2.518, 0.0, 0.0], [2.518, 2.518, 0.0], [0.0, 6.294, 0.89], [0.0, 1.259, 0.89], [0.0, 3.777, 0.89], [2.518, 6.294, 0.89], [2.518, 1.259, 0.89], [2.518, 3.777, 0.89], [1.259, 3.777, 1.78], [1.259, 6.294, 1.78], [1.259, 1.259, 1.78], [3.777, 3.777, 1.78], [3.777, 6.294, 1.78], [3.777, 1.259, 1.78], [1.259, 5.036, 2.67], [1.259, 7.553, 2.67], [1.259, 2.518, 2.67], [3.777, 5.036, 2.67], [3.777, 7.553, 2.67], [3.777, 2.518, 2.67], [2.518, 2.518, 3.561], [2.518, 5.036, 3.561], [2.518, 0.0, 3.561], [5.036, 2.518, 3.561], [5.036, 5.036, 3.561], [5.036, 0.0, 3.561], [2.518, 3.777, 4.444], [2.516, 1.259, 4.444], [2.516, 6.294, 4.445], [5.034, 3.776, 4.456], [-0.001, 1.26, 4.456], [5.035, 6.295, 4.455], [1.274, 3.776, 5.338], [3.76, 1.257, 5.338], [3.761, 3.777, 5.341], [1.273, 1.258, 5.339], [1.272, 6.294, 5.339], [3.761, 6.295, 5.339], [3.76, 2.514, 6.227], [1.274, 2.518, 6.228], [3.76, 5.036, 6.228], [1.272, 5.035, 6.228], [3.758, 0.0, 6.229], [1.272, -0.0, 6.228], [5.034, -0.001, 7.065], [5.033, 5.035, 7.066], [5.034, 2.518, 7.065], [2.514, -0.0, 7.172], [2.517, 2.519, 7.17], [2.516, 5.033, 7.17], [5.034, 6.295, 7.916], [5.033, 1.259, 7.914], [5.035, 3.775, 7.917], [2.517, 6.293, 8.096], [2.518, 1.26, 8.097], [2.516, 3.775, 8.098], [3.869, 6.293, 8.905], [1.163, 6.293, 8.904], [3.87, 1.258, 8.905], [3.87, 3.774, 8.904], [1.162, 1.26, 8.904], [1.162, 3.776, 8.906], [0.806, 7.552, 9.712], [4.223, -0.001, 9.716], [0.808, 5.035, 9.715], [4.225, 5.034, 9.714], [4.228, 2.517, 9.713], [0.808, 2.515, 9.718], [1.242, 0.004, 10.712], [3.792, 5.04, 10.716], [3.783, -0.001, 10.716], [1.248, 5.034, 10.713], [3.793, 2.518, 10.714], [1.238, 2.51, 10.722], [2.515, 6.664, 13.692], [-0.004, 3.416, 13.692], [3.768, 1.266, 14.729], [1.251, 1.267, 14.729], [-0.006, 5.992, 14.863], [2.51, 4.091, 14.859], [2.51, 6.993, 16.165], [5.026, 3.096, 16.169], [1.25, 5.044, 17.377], [3.767, 5.045, 17.377], [5.027, 0.314, 17.344], [2.51, 2.221, 17.349], [-0.007, 3.158, 18.675], [2.509, 6.931, 18.673], [3.767, 1.267, 19.937], [1.25, 1.267, 19.938], [2.508, 4.093, 19.94], [-0.008, 5.995, 19.94], [2.51, 6.93, 21.204], [5.025, 3.159, 21.2], [1.248, 5.045, 22.501], [3.766, 5.045, 22.502], [5.026, 0.312, 22.532], [2.509, 2.218, 22.533]]}, "structure_relaxed_in_r2scan": {"lattice_angstrom": [[5.035, 0.0, 0.0], [0.0, 7.553, 0.0], [2.54, -1.649, 38.85]], "species": ["Zn", "Zn", "Hf", "Hf", "Zn", "Zn", "Zn", "Zn", "H", "H", "H", "H", "H", "H", "C", "C", "C", "C", "C", "C", "C", "C", "C", "C", "C", "C", "C", "C", "C", "C", "C", "C", "C", "C", "C", "C", "C", "C", "C", "C", "C", "C", "C", "C", "C", "C", "C", "C", "C", "C", "C", "C", "C", "C", "C", "C", "C", "C", "C", "C", "C", "C", "C", "C", "C", "C", "C", "C", "C", "C", "C", "C", "C", "C", "C", "C", "C", "C", "C", "C", "C", "C", "C", "C", "C", "C", "C", "C", "C", "C", "C", "C", "C", "C", "C", "C", "C", "C", "C", "C", "C", "C", "C", "C", "C", "C", "C", "C", "C", "C", "C", "C", "C", "C", "C", "C", "C", "C", "C", "C", "C", "C", "C", "C", "C", "C", "C", "C", "C", "C", "C", "C", "C", "C", "C", "C", "C", "C", "C", "C", "C", "C", "C", "C", "C", "C", "H", "H", "H", "H", "H", "H", "Zn", "Zn", "Zn", "Zn", "Hf", "Hf", "Zn", "Zn", "Zn", "Zn", "Hf", "Hf", "Zn", "Zn", "Zn", "Zn", "Hf", "Hf", "Zn", "Zn", "Zn", "Zn", "Hf", "Hf"], "cartesian_positions_angstrom": [[2.486, 4.736, -15.11], [-0.032, 1.105, -15.112], [-0.032, 5.764, -13.833], [2.484, 0.079, -13.835], [3.744, 2.92, -13.665], [1.227, 2.92, -13.666], [2.486, 5.072, -12.584], [-0.034, 0.771, -12.582], [3.789, 6.301, -9.845], [1.23, 3.78, -9.845], [1.235, 1.266, -9.846], [3.786, 1.265, -9.846], [1.23, 6.302, -9.845], [3.79, 3.78, -9.846], [0.807, 3.775, -8.834], [4.219, 6.296, -8.837], [0.808, 1.258, -8.837], [4.22, 1.261, -8.839], [0.806, 6.297, -8.835], [4.219, 3.777, -8.838], [3.861, 0.002, -8.025], [1.16, 5.036, -8.028], [1.161, -0.001, -8.024], [1.16, 2.515, -8.026], [3.861, 5.036, -8.026], [3.861, 2.519, -8.026], [2.51, 2.522, -7.212], [2.511, 0.003, -7.211], [2.51, 5.041, -7.214], [5.029, -0.004, -7.029], [-0.006, 2.512, -7.03], [5.028, 5.032, -7.031], [2.513, 6.297, -6.283], [2.514, 1.262, -6.283], [2.515, 3.781, -6.284], [5.033, 1.254, -6.179], [5.032, 6.29, -6.18], [5.033, 3.772, -6.182], [1.268, 6.296, -5.34], [3.761, 1.261, -5.341], [3.76, 6.297, -5.341], [1.269, 3.777, -5.339], [1.269, 1.26, -5.339], [3.762, 3.777, -5.339], [1.273, 2.518, -4.448], [1.273, 5.037, -4.45], [3.762, 0.002, -4.45], [3.762, 2.518, -4.449], [1.273, 7.554, -4.45], [3.762, 5.037, -4.451], [2.518, 0.0, -3.561], [2.518, 2.518, -3.561], [2.518, 5.036, -3.561], [0.0, 0.0, -3.561], [0.0, 2.518, -3.561], [0.0, 5.036, -3.561], [2.518, 1.259, -2.67], [2.518, 3.777, -2.67], [2.518, 6.294, -2.67], [0.0, 1.259, -2.67], [0.0, 3.777, -2.67], [5.036, 6.294, -2.67], [3.777, 6.294, -1.78], [3.777, 1.259, -1.78], [3.777, 3.777, -1.78], [1.259, 6.294, -1.78], [1.259, 1.259, -1.78], [1.259, 3.777, -1.78], [3.777, 7.553, -0.89], [3.777, 2.518, -0.89], [3.777, 5.036, -0.89], [1.259, 7.553, -0.89], [1.259, 2.518, -0.89], [1.259, 5.036, -0.89], [0.0, 5.036, 0.0], [0.0, 0.0, 0.0], [0.0, 2.518, 0.0], [2.518, 5.036, 0.0], [2.518, 0.0, 0.0], [2.518, 2.518, 0.0], [0.0, 6.294, 0.89], [0.0, 1.259, 0.89], [0.0, 3.777, 0.89], [2.518, 6.294, 0.89], [2.518, 1.259, 0.89], [2.518, 3.777, 0.89], [1.259, 3.777, 1.78], [1.259, 6.294, 1.78], [1.259, 1.259, 1.78], [3.777, 3.777, 1.78], [3.777, 6.294, 1.78], [3.777, 1.259, 1.78], [1.259, 5.036, 2.67], [1.259, 7.553, 2.67], [1.259, 2.518, 2.67], [3.777, 5.036, 2.67], [3.777, 7.553, 2.67], [3.777, 2.518, 2.67], [2.518, 2.518, 3.561], [2.518, 5.036, 3.561], [2.518, 0.0, 3.561], [5.036, 2.518, 3.561], [5.036, 5.036, 3.561], [5.036, 0.0, 3.561], [2.514, 3.777, 4.445], [2.519, 1.259, 4.446], [2.516, 6.294, 4.447], [5.034, 3.776, 4.456], [-0.001, 1.259, 4.456], [5.034, 6.294, 4.457], [1.272, 3.778, 5.342], [3.761, 1.263, 5.341], [3.758, 3.779, 5.338], [1.274, 1.263, 5.339], [1.273, 6.297, 5.341], [3.76, 6.298, 5.342], [3.757, 2.522, 6.229], [1.27, 2.519, 6.232], [3.759, 5.037, 6.229], [1.277, 5.038, 6.232], [3.761, 0.004, 6.23], [1.277, 0.004, 6.229], [5.036, 0.005, 7.067], [5.034, 5.036, 7.069], [5.03, 2.518, 7.07], [2.518, 0.003, 7.18], [2.515, 2.518, 7.178], [2.519, 5.037, 7.183], [5.034, 6.298, 7.917], [5.032, 1.261, 7.924], [5.03, 3.777, 7.92], [2.516, 6.298, 8.109], [2.515, 1.261, 8.109], [2.513, 3.775, 8.109], [3.869, 6.297, 8.912], [1.162, 6.298, 8.913], [3.865, 1.26, 8.917], [3.865, 3.78, 8.915], [1.164, 1.259, 8.917], [1.16, 3.776, 8.914], [0.81, 7.555, 9.724], [4.222, 0.001, 9.723], [0.809, 5.039, 9.721], [4.22, 5.039, 9.72], [4.216, 2.52, 9.722], [0.806, 2.518, 9.722], [1.236, 0.007, 10.734], [3.8, 5.043, 10.732], [3.795, 0.003, 10.731], [1.241, 5.038, 10.728], [3.786, 2.526, 10.73], [1.236, 2.511, 10.73], [2.511, 6.668, 13.571], [-0.008, 3.419, 13.571], [3.768, 1.27, 14.656], [1.251, 1.269, 14.656], [-0.007, 5.979, 14.823], [2.51, 4.112, 14.828], [2.509, 7.007, 16.1], [5.027, 3.086, 16.102], [1.25, 5.047, 17.339], [3.768, 5.047, 17.339], [5.026, 0.335, 17.316], [2.508, 2.205, 17.32], [-0.009, 3.151, 18.645], [2.508, 6.944, 18.644], [3.767, 1.271, 19.92], [1.249, 1.271, 19.92], [2.508, 4.118, 19.922], [-0.01, 5.976, 19.921], [2.508, 6.944, 21.196], [5.026, 3.151, 21.197], [1.249, 5.048, 22.502], [3.767, 5.048, 22.502], [5.026, 0.336, 22.521], [2.508, 2.206, 22.525]]}}, {"contact_face": "(100)", "contact_strains_percent": [-2.2, -2.2], "area_angstrom2": 25.4, "formula": "C88H8Hf7Zn16", "electron_barrier_eV": 4.89, "hole_barrier_eV": 0.41, "interface_energy_J_per_m2": 1.84, "k_mesh": [6, 6, 1], "largest_force_eV_per_angstrom": 0.238, "relaxation_settled": true, "thickest_mixed_layer_angstrom": 0.0, "contact_atoms": 23, "contact_atoms_over_3.6_angstrom_from_the_semiconductors": 23, "structure_from_the_learned_potential": {"lattice_angstrom": [[5.035, 0.0, 0.0], [0.0, 5.035, 0.0], [0.04, 1.225, 39.59]], "species": ["Zn", "Zn", "Hf", "Zn", "Zn", "H", "H", "H", "H", "C", "C", "C", "C", "C", "C", "C", "C", "C", "C", "C", "C", "C", "C", "C", "C", "C", "C", "C", "C", "C", "C", "C", "C", "C", "C", "C", "C", "C", "C", "C", "C", "C", "C", "C", "C", "C", "C", "C", "C", "C", "C", "C", "C", "C", "C", "C", "C", "C", "C", "C", "C", "C", "C", "C", "C", "C", "C", "C", "C", "C", "C", "C", "C", "C", "C", "C", "C", "C", "C", "C", "C", "C", "C", "C", "C", "C", "C", "C", "C", "C", "C", "C", "C", "C", "C", "C", "C", "H", "H", "H", "H", "Zn", "Zn", "Hf", "Zn", "Zn", "Hf", "Zn", "Zn", "Hf", "Zn", "Zn", "Hf", "Zn", "Zn", "Hf", "Zn", "Zn", "Hf"], "cartesian_positions_angstrom": [[5.021, 3.784, -15.658], [5.02, 1.284, -15.658], [2.502, 2.532, -14.777], [3.734, 0.013, -13.902], [1.271, 0.012, -13.9], [2.517, 3.759, -10.712], [2.511, 1.262, -10.71], [5.033, 1.268, -10.718], [5.032, 3.762, -10.72], [2.518, 3.32, -9.713], [5.035, 1.706, -9.718], [2.512, 1.705, -9.712], [-0.001, 3.325, -9.718], [3.776, 1.357, -8.906], [3.775, 3.679, -8.907], [1.258, 3.677, -8.906], [1.255, 1.35, -8.904], [3.777, -0.001, -8.098], [1.258, 5.03, -8.095], [3.78, 2.519, -7.915], [1.258, 2.514, -7.915], [2.519, 0.002, -7.168], [5.034, 5.036, -7.167], [5.034, 2.516, -7.064], [2.52, 2.521, -7.065], [5.036, 1.246, -6.225], [5.034, 3.79, -6.225], [2.521, 3.793, -6.226], [2.52, 1.246, -6.228], [3.776, 3.793, -5.336], [1.261, 3.793, -5.34], [3.778, 1.248, -5.337], [1.261, 1.246, -5.338], [1.26, 2.52, -4.455], [3.776, 2.52, -4.453], [3.777, 5.038, -4.443], [1.259, 5.036, -4.445], [2.518, 2.518, -3.561], [2.518, 0.0, -3.561], [0.0, 2.518, -3.561], [0.0, 0.0, -3.561], [2.518, 3.777, -2.67], [2.518, 1.259, -2.67], [0.0, 3.777, -2.67], [0.0, 1.259, -2.67], [3.777, 1.259, -1.78], [3.777, 3.777, -1.78], [1.259, 1.259, -1.78], [1.259, 3.777, -1.78], [3.777, 2.518, -0.89], [3.777, 5.036, -0.89], [1.259, 2.518, -0.89], [1.259, 5.036, -0.89], [0.0, 0.0, 0.0], [0.0, 2.518, 0.0], [2.518, 0.0, 0.0], [2.518, 2.518, 0.0], [0.0, 1.259, 0.89], [0.0, 3.777, 0.89], [2.518, 1.259, 0.89], [2.518, 3.777, 0.89], [1.259, 3.777, 1.78], [1.259, 1.259, 1.78], [3.777, 3.777, 1.78], [3.777, 1.259, 1.78], [1.259, 0.0, 2.67], [1.259, 2.518, 2.67], [3.777, 0.0, 2.67], [3.777, 2.518, 2.67], [2.518, 2.518, 3.561], [2.518, 0.0, 3.561], [5.036, 2.518, 3.561], [5.036, 0.0, 3.561], [2.518, 1.246, 4.451], [5.034, 3.79, 4.45], [2.516, 3.791, 4.45], [5.034, 1.244, 4.452], [1.258, 1.243, 5.339], [3.777, 1.243, 5.34], [1.256, 3.791, 5.335], [3.775, 3.792, 5.338], [3.772, 2.518, 6.172], [1.253, 2.518, 6.172], [1.255, -0.003, 6.282], [3.778, 0.0, 6.282], [5.028, 2.526, 7.021], [2.514, 2.515, 7.02], [2.52, -0.004, 7.204], [5.032, 0.004, 7.209], [2.517, 1.352, 8.01], [2.517, 3.675, 8.014], [5.034, 1.363, 8.011], [5.032, 3.685, 8.015], [1.26, 1.712, 8.819], [3.778, 3.325, 8.826], [1.255, 3.324, 8.823], [3.773, 1.711, 8.822], [1.262, 1.278, 9.82], [1.259, 3.748, 9.83], [3.771, 3.752, 9.831], [3.768, 1.283, 9.826], [2.539, 0.008, 13.017], [2.541, 2.475, 13.018], [5.053, 1.24, 13.898], [1.271, 3.758, 14.775], [3.807, 3.756, 14.778], [2.54, 1.239, 15.663], [0.023, 2.5, 16.603], [0.022, 5.016, 16.604], [2.54, 3.756, 17.533], [3.797, 1.24, 18.436], [1.284, 1.24, 18.436], [0.026, 3.756, 19.354], [2.543, 5.018, 20.272], [2.542, 2.499, 20.274], [5.059, 1.24, 21.179], [1.281, 3.76, 22.104], [3.803, 3.76, 22.105], [2.544, 1.242, 23.047]]}, "structure_relaxed_in_r2scan": {"lattice_angstrom": [[5.035, 0.0, 0.0], [0.0, 5.035, 0.0], [0.042, 1.223, 39.617]], "species": ["Zn", "Zn", "Hf", "Zn", "Zn", "H", "H", "H", "H", "C", "C", "C", "C", "C", "C", "C", "C", "C", "C", "C", "C", "C", "C", "C", "C", "C", "C", "C", "C", "C", "C", "C", "C", "C", "C", "C", "C", "C", "C", "C", "C", "C", "C", "C", "C", "C", "C", "C", "C", "C", "C", "C", "C", "C", "C", "C", "C", "C", "C", "C", "C", "C", "C", "C", "C", "C", "C", "C", "C", "C", "C", "C", "C", "C", "C", "C", "C", "C", "C", "C", "C", "C", "C", "C", "C", "C", "C", "C", "C", "C", "C", "C", "C", "C", "C", "C", "C", "H", "H", "H", "H", "Zn", "Zn", "Hf", "Zn", "Zn", "Hf", "Zn", "Zn", "Hf", "Zn", "Zn", "Hf", "Zn", "Zn", "Hf", "Zn", "Zn", "Hf"], "cartesian_positions_angstrom": [[5.019, 3.782, -15.665], [5.019, 1.287, -15.665], [2.501, 2.534, -14.723], [3.743, 0.016, -13.882], [1.26, 0.016, -13.882], [2.515, 3.767, -10.725], [2.516, 1.263, -10.728], [5.034, 1.273, -10.728], [5.033, 3.764, -10.731], [2.518, 3.328, -9.724], [5.034, 1.708, -9.726], [2.517, 1.707, -9.728], [-0.002, 3.329, -9.728], [3.775, 1.352, -8.915], [3.776, 3.682, -8.914], [1.258, 3.683, -8.917], [1.26, 1.354, -8.918], [3.778, -0.0, -8.104], [1.259, 5.037, -8.107], [3.777, 2.517, -7.924], [1.258, 2.519, -7.926], [2.518, 0.0, -7.178], [5.036, 5.035, -7.18], [5.034, 2.518, -7.073], [2.518, 2.518, -7.072], [5.036, 1.245, -6.234], [5.036, 3.793, -6.232], [2.517, 3.792, -6.234], [2.518, 1.242, -6.234], [3.776, 3.792, -5.344], [1.26, 3.791, -5.342], [3.777, 1.243, -5.344], [1.26, 1.244, -5.342], [1.259, 2.517, -4.46], [3.776, 2.518, -4.461], [3.776, 5.035, -4.448], [1.259, 5.036, -4.449], [2.518, 2.518, -3.561], [2.518, 0.0, -3.561], [0.0, 2.518, -3.561], [0.0, 0.0, -3.561], [2.518, 3.777, -2.67], [2.518, 1.259, -2.67], [0.0, 3.777, -2.67], [0.0, 1.259, -2.67], [3.777, 1.259, -1.78], [3.777, 3.777, -1.78], [1.259, 1.259, -1.78], [1.259, 3.777, -1.78], [3.777, 2.518, -0.89], [3.777, 5.036, -0.89], [1.259, 2.518, -0.89], [1.259, 5.036, -0.89], [0.0, 0.0, 0.0], [0.0, 2.518, 0.0], [2.518, 0.0, 0.0], [2.518, 2.518, 0.0], [0.0, 1.259, 0.89], [0.0, 3.777, 0.89], [2.518, 1.259, 0.89], [2.518, 3.777, 0.89], [1.259, 3.777, 1.78], [1.259, 1.259, 1.78], [3.777, 3.777, 1.78], [3.777, 1.259, 1.78], [1.259, 0.0, 2.67], [1.259, 2.518, 2.67], [3.777, 0.0, 2.67], [3.777, 2.518, 2.67], [2.518, 2.518, 3.561], [2.518, 0.0, 3.561], [5.036, 2.518, 3.561], [5.036, 0.0, 3.561], [2.517, 1.247, 4.453], [5.036, 3.789, 4.453], [2.516, 3.79, 4.451], [5.036, 1.245, 4.452], [1.258, 1.246, 5.346], [3.777, 1.246, 5.346], [1.259, 3.791, 5.345], [3.776, 3.79, 5.344], [3.778, 2.518, 6.184], [1.261, 2.518, 6.182], [1.261, 0.0, 6.287], [3.774, 0.0, 6.29], [5.036, 2.518, 7.035], [2.52, 2.516, 7.037], [2.518, 0.001, 7.218], [5.036, -0.004, 7.213], [2.517, 1.351, 8.029], [2.518, 3.683, 8.029], [5.036, 1.351, 8.028], [5.037, 3.681, 8.029], [1.26, 1.709, 8.837], [3.779, 3.323, 8.837], [1.26, 3.325, 8.841], [3.774, 1.706, 8.837], [1.258, 1.278, 9.842], [1.264, 3.748, 9.849], [3.772, 3.749, 9.844], [3.77, 1.274, 9.842], [2.544, -0.001, 12.968], [2.544, 2.482, 12.969], [5.061, 1.239, 13.812], [1.273, 3.758, 14.752], [3.813, 3.758, 14.752], [2.543, 1.24, 15.616], [0.026, 2.498, 16.578], [0.026, 5.017, 16.578], [2.543, 3.758, 17.529], [3.797, 1.24, 18.422], [1.29, 1.24, 18.422], [0.026, 3.758, 19.353], [2.544, 5.021, 20.284], [2.544, 2.494, 20.284], [5.061, 1.24, 21.176], [1.285, 3.758, 22.127], [3.802, 3.758, 22.127], [2.544, 1.24, 23.09]]}}], "notes_on_the_results": {"notes": ["at hole barriers under 0.59 eV the Fermi level is inside r²SCAN's own valence band, whose holes may hold the barrier up", "the search could add or remove atoms at the chemical potentials given, as if from a reservoir, and the interface energy includes what that gained; had the two crystals been their only source, with pure elements left over, the same cells would give 1.90 J/m², or less if those elements reacted in turn"]}, "run_times": ["structure search with the learned potential PET-MAD, 2 runs (119 to 176 atoms): 1,127 to 1,544 s each on 16 vCPUs (AMD EPYC).", "r²SCAN relaxation in our DFT code, 2 runs (119 to 176 atoms): 227 to 445 s each on 16 vCPUs (AMD EPYC, Intel Xeon).", "r²SCAN single point in our DFT code, 2 runs (119 to 176 atoms): 712 to 1,000 s each on 16 vCPUs (Intel Xeon)."]}